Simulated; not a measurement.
{"formula": "Tb3WB7", "space_group": "Cmcm", "property": "relaxed structure and formation energy", "method": {"name": "r²SCAN", "program": "our DFT code", "known_error": "On compounds of trivalent lanthanides with 4f in the core in our tests, it missed measured volumes by 1.5% and five formation enthalpies by 0.1 eV per atom on average. Its competing phases and elements may have used one too. Put on one zero, their energies agreed within 0.13 meV per atom in nine of ten, but about one magnetic run in fifty ended in another state."}, "notes": ["A learned potential took the relaxation's first steps, and DFT finished it. No distortion of lower symmetry was looked for, except any that an order of spins or orbitals brings, so the crystal may be unstable against one.", "The values with spin–orbit coupling rest on a further run, with no atom moved. All the others leave it out. The coupling's change in the states at the Fermi level is from a coarse mesh of k-points, which in our tests left it up to 0.06 per eV per atom off.", "The hull is built from a list of measured and predicted phases of these elements, in the same method. Most of those were relaxed by a learned potential and then loosely by DFT, which in a few left the potential's cell as it was.", "The states at the Fermi level are averaged over about 0.1 eV.", "A label such as Tb1 counts that element's sites, in the structure's order.", "Our list of phases has no other structure of this formula, so none was compared.", "Tb is calculated as trivalent, with its 4f electrons held in the core, so their moment and levels are left out. Its PAW file is pslibrary's, regenerated with an added f projector that was set by agreement with VASP.", "Holding 4f in the core leaves false steps in formation energy from one lanthanide to the next. The energy above the hull mostly cancels these steps. A frozen 4f shell overstates the lanthanides' contraction. In our r²SCAN tests against measured cells, insulators' volumes were typically 2% too large with Pr or Nd and 1 to 2% too small with Dy to Tm, against 0.5% too large with Y, La or Lu.", "Its values with spin–orbit coupling are our DFT code's without it, plus the changes that VASP finds in r²SCAN, since our DFT code can't add it with our PAW files that hold 4f electrons in the core."], "values": {"formation_energy_eV_per_atom": -0.634, "energy_above_hull_meV_per_atom": 0, "band_gap_eV": 0.0, "states_at_fermi_level_per_eV_per_atom": 0.13, "unenhanced_sommerfeld_coefficient_mJ_per_K2_per_mol_of_atoms": 0.31, "density_g_per_cm3": 9.22, "volume_Å3_per_atom": 12.05, "magnetic_order_without_4f_moments": "none", "formation_energy_with_spin_orbit_eV_per_atom": -0.625, "band_gap_with_spin_orbit_eV": 0.0, "states_at_fermi_level_with_spin_orbit_per_eV_per_atom": 0.14, "dimensions_of_bonding": 3, "is_polar": false, "nearest_neighbours_Å": {"B–B": 1.8, "W–B": 2.33, "Tb–B": 2.65}, "neighbours": {"Tb1": "11 B (10 at 2.65 to 2.73 and 1 at 3.43 Å), 1 W at 3.05 Å and 8 Tb (4 at 3.47, 2 at 3.48 and 2 at 3.68 Å)", "Tb2": "11 B at 2.66 to 2.75 Å, 2 W at 3.07 and 3.14 Å and 7 Tb at 3.47 to 3.68 Å", "W": "10 B (2 at 2.33, 4 at 2.36 and 4 at 2.38 Å), 5 Tb (1 at 3.05, 2 at 3.07 and 2 at 3.14 Å) and 2 W at 3.48 Å", "B1": "2 B at 1.80 Å (112° apart), 2 W at 2.33 Å and 5 Tb (4 at 2.70 and 1 at 3.43 Å)", "B2": "3 B (1 at 1.84 and 2 at 1.99 Å) and 6 Tb at 2.68 to 2.75 Å", "B3": "3 B (1 at 1.84, 1 at 1.91 and 1 at 1.95 Å), 2 W at 2.38 Å and 4 Tb (2 at 2.65 and 2 at 2.67 Å)", "B4": "3 B (1 at 1.80, 1 at 1.87 and 1 at 1.91 Å), 2 W at 2.36 Å and 4 Tb (2 at 2.66 and 2 at 2.69 Å)"}, "lowest_mixture_of_other_formulas": [{"formula": "Tb2B5", "space_group": "P2_1/c", "share_of_atoms": 0.509, "formation_energy_eV_per_atom": -0.677, "structure_is_by_analogy": true}, {"formula": "TbWB3", "space_group": "P2_1/m", "share_of_atoms": 0.455, "formation_energy_eV_per_atom": -0.614, "structure_is_from": "OQMD"}, {"formula": "Tb", "share_of_atoms": 0.036}], "energy_above_that_mixture_meV_per_atom": -11}, "structure": {"cell": {"a": 3.476, "b": 16.056, "c": 9.501}, "sites": [["Tb", "4c", 0, 0.2438, 0.25], ["Tb", "8f", 0, 0.1066, 0.5606], ["W", "4c", 0, 0.054, 0.25], ["B", "4c", 0, 0.4575, 0.25], ["B", "8f", 0, 0.2726, 0.5333], ["B", "8f", 0, 0.3653, 0.6474], ["B", "8f", 0, 0.4797, 0.5925]], "relaxed_in": "r²SCAN", "before_relaxation": {"source": "a calculated one from the Materials Project", "space_group": "Cmcm", "cell": {"a": 3.486, "b": 16.084, "c": 9.526}, "sites": [["Tb", "4c", 0, 0.2434, 0.25], ["Tb", "8f", 0, 0.1068, 0.5604], ["W", "4c", 0, 0.0533, 0.25], ["B", "4c", 0, 0.4568, 0.25], ["B", "8f", 0, 0.2727, 0.5327], ["B", "8f", 0, 0.3657, 0.6473], ["B", "8f", 0, 0.4801, 0.5923]]}}, "notes_on_the_results": {"notes": ["The formation energy is relative to hcp Tb (taken without spin, though weak 5d moments would lower it by about 20 meV per atom), bcc W and α-rhombohedral B.", "The relaxed crystal is itself among the listed phases, one from the Materials Project, and the Materials Project or the COD lists a sample in its space group.", "No lower state came from starting with parallel spins.", "It has no gap, as the valence and conduction bands overlap, by at least 0.23 eV.", "In VASP's r²SCAN it has no gap with spin–orbit coupling, as the valence and conduction bands overlap by at least 0.20 eV. Without it there is none, as they overlap by at least 0.23 eV. The two overlaps come from different k-points, so a change in them needn't all be the coupling's."]}, "run_times": {"relaxation_and_ground_state": ["The learned potential PET-OMat, first guess at the structure, which DFT may not use (22 atoms): 9 s on 4 vCPUs (AMD EPYC).", "Our DFT code, r²SCAN single point, 2 runs (22 atoms): 16 s (144 k-points, light settings) and 35 s (40 k-points, spin-polarised) on 4 vCPUs (AMD EPYC).", "Our DFT code, r²SCAN single point, 3 runs (22 atoms): from 9 s (144 k-points, spin-polarised, light settings) to 14 s (360 k-points) on 16 vCPUs (AMD EPYC), summing to 35 s.", "Our DFT code, r²SCAN relaxation (22 atoms, 192 k-points, 6 steps): 19 s on 16 vCPUs (AMD EPYC).", "Our DFT code, r²SCAN single point with band energies, 4 runs (22 atoms, 192 k-points): from 9 s (bands at 11 k-points) to 27 s (bands at 528 k-points) on 16 vCPUs (AMD EPYC), summing to 65 s."]}}